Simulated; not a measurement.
{"property": "binding energies and charge levels of a defect pair", "host": "bulk 2H-MoS₂", "formula": "MoS2", "space_group": "P6_3/mmc", "defect": "Se on a site of S next to a vacancy of Mo", "symbol": "Se_S–v_Mo", "method": "The defects' values and the gaps are calculated by DFT, and not measured. The main ones are the hybrid HSE06's, with r²SCAN's beside them where those were obtained. The program is the DFT code (and for some runs version 0.2.0), a plane-wave PAW code, at 420 eV, with one mean-value k-point in each supercell. In every functional the cell is held at the measured lattice, and the host's sites and the distances between them are r²SCAN's. At each charge r²SCAN relaxed many starts in the small cell (sites, bonds made or broken, spins and random moves), and the best of those in the main cell. HSE06 then relaxed the best few at the charges that might be stable, with further starts where a carrier might settle on one atom. Charged cells have Kumagai and Oba's correction (Phys. Rev. B 89, 195205), by our own code, with the static permittivity. Band edges are the perfect crystal's in the same functional, a hybrid's from a coarse mesh plus r²SCAN's change to a fine one, and they aren't shifted to the measured gap. As a check of the size, r²SCAN's lowest structures were relaxed again in the large cell. There is no spin–orbit coupling, dispersion term or vibrational energy. Each run's spin is collinear and fixed. Open shells with no net spin were tried only on dangling bonds in a covalent crystal, or where some moments had turned over by themselves. Holes on separate anions were mostly tried only with parallel spins, so their net spin is undecided.", "known_error": "Against 60 measured levels of pairs, most of them in Si and none a deep one in an oxide, this method's HSE06 missed by 0.09 eV on average and by at most 0.42, so close levels or spins may be in the wrong order, and 14 of the 60 came out metastable or at or beyond a band's edge. Against 18 measured binding energies HSE06 missed by 0.21 eV on average and by at most 0.74, nearly always binding too strongly. Other functionals' values weren't checked against measurements. Levels in wide-gap oxides and nitrides are probably less sure, since they move with the share of exact exchange. The large cell moved about 95% of r²SCAN's levels and bindings by 0.09 eV or less, though it tends to move a layered host's further. Searching 61 defects again, with three times the random moves, found a lower state in HSE06 for 5 of them, by 0.2 to 0.5 eV, and at 7 of 183 stable charges.", "definitions": "The two parts are nearest neighbours of their kinds of site, and an interstitial lies beside its partner or on an atom beside it. A binding energy is the separate parts' energy less the pair's, so it's positive where they attract. At a fixed charge the parts share it in the cheapest way that their counted states allow, which may leave a hole (h⁺) or an electron (e⁻) to the crystal. At a given Fermi level each has its own stable charge, and electrons come and go at that level. A neutral defect is the lowest of its neutral state and its charged ones with their carriers given to the crystal, at the band's edge or self-trapped. Each charge has the lowest sites, shape and spin that were found for it, so a level may join states on unlike sites. Levels are thermodynamic. Stable charges, structures and unlabelled values are HSE06's. A level at or just beyond an edge is of a localised state, and may lie inside the real gap, above all where HSE06's is too narrow. Another functional's values are for the same charges, from its own valence band, and may lie outside its own gap. They're left out where no such state was obtained in it, or its lowest isn't counted. A state isn't counted if a carrier has over 30% of its weight spread on the far half of the atoms, so shallow, hydrogen-like levels are missing, and such a donor or acceptor shows as charged across the gap. Nor is one in which the host breaks down at an extreme charge, by joining its anions with more holes than the parts bring or by further atoms leaving their sites, though most that have a milder charge's shape do count, as do most pairs with v_O at +2. Such states weren't searched in full. A state's energy is its cell's less the perfect cell's, with its electrons exchanged at the valence band's top and no reservoir for its atoms. Its nearest atoms are in Å from its middle. An atom's moment is the spin in its share of the cell, which can be a neighbour's dangling bond's. A small v is a vacancy.", "notes_with_values_in_HSE06_unless_they_name_another_method": ["Some of these results are doubtful; see the notes after them."], "band_gap_eV": {"HSE06": 1.44, "r2SCAN": 1.0}, "binding_energies": {"at_fixed_charge": [{"reaction": "Se_S(0) + v_Mo(0) → Se_S–v_Mo(0)", "binding_eV": {"HSE06": 0.18, "r2SCAN": 0.21, "r2SCAN_in_the_large_cell": 0.21}}, {"reaction": "Se_S(0) + v_Mo(-1) → Se_S–v_Mo(-1)", "binding_eV": {"HSE06": 0.13, "r2SCAN": 0.21, "r2SCAN_in_the_large_cell": 0.21}}, {"reaction": "Se_S(0) + v_Mo(-2) → Se_S–v_Mo(-2)", "binding_eV": {"HSE06": 0.15, "r2SCAN": 0.15, "r2SCAN_in_the_large_cell": 0.14}}, {"reaction": "Se_S(0) + v_Mo(-3) → Se_S–v_Mo(-3)", "binding_eV": {"HSE06": 0.15, "r2SCAN": 0.16, "r2SCAN_in_the_large_cell": 0.16}}], "by_fermi_level_in_HSE06": [{"fermi_level": "the valence band's top", "reaction": "Se_S(0) + v_Mo(0) → Se_S–v_Mo(0)", "binding_eV": {"HSE06": 0.18}}, {"fermi_level": "mid-gap", "reaction": "Se_S(0) + v_Mo(-1) → Se_S–v_Mo(-1)", "binding_eV": {"HSE06": 0.13}}, {"fermi_level": "the conduction band's bottom", "reaction": "Se_S(0) + v_Mo(-3) → Se_S–v_Mo(-3)", "binding_eV": {"HSE06": 0.15}}], "between_neutral_defects_in_HSE06": {"binding_eV": {"HSE06": 0.18}, "with_their_carriers_in_the_crystal": []}, "further_apart_in_r2SCAN": {"charge": 0, "about": "Some pairings beyond nearest neighbours, on the nearest pair's kinds of site, each relaxed once at its spin, with no search. A negative energy means that it's bound more strongly.", "pairings": [{"sites_apart_Å": 3.98, "energy_above_the_nearest_pair_eV": {"r2SCAN": 0.17}}, {"sites_apart_Å": 4.61, "energy_above_the_nearest_pair_eV": {"r2SCAN": 0.19}}, {"sites_apart_Å": 5.08, "energy_above_the_nearest_pair_eV": {"r2SCAN": 0.2}}, {"sites_apart_Å": 5.08, "energy_above_the_nearest_pair_eV": {"r2SCAN": 0.21}}]}}, "stable_charges_in_HSE06": [0, -1, -2, -3], "charge_transition_levels": [{"transition": "(0/-1)", "above_valence_band_eV": {"HSE06": 0.26, "r2SCAN": 0.05, "r2SCAN_in_the_large_cell": 0.05}, "below_conduction_band_in_HSE06_eV": 1.18}, {"transition": "(-1/-2)", "above_valence_band_eV": {"HSE06": 0.79, "r2SCAN": 0.55, "r2SCAN_in_the_large_cell": 0.5}, "below_conduction_band_in_HSE06_eV": 0.65}, {"transition": "(-2/-3)", "above_valence_band_eV": {"HSE06": 1.42, "r2SCAN": 1.01, "r2SCAN_in_the_large_cell": 0.92}, "below_conduction_band_in_HSE06_eV": 0.01}], "parts_alone": {"Se_S": {"stable_charges_in_HSE06": [0], "charge_transition_levels": []}, "v_Mo": {"stable_charges_in_HSE06": [0, -1, -2, -3], "charge_transition_levels": [{"transition": "(0/-1)", "above_valence_band_eV": {"HSE06": 0.2, "r2SCAN": 0.05, "r2SCAN_in_the_large_cell": 0.05}, "below_conduction_band_in_HSE06_eV": 1.24}, {"transition": "(-1/-2)", "above_valence_band_eV": {"HSE06": 0.82, "r2SCAN": 0.49, "r2SCAN_in_the_large_cell": 0.44}, "below_conduction_band_in_HSE06_eV": 0.62}, {"transition": "(-2/-3)", "above_valence_band_eV": {"HSE06": 1.42, "r2SCAN": 1.02, "r2SCAN_in_the_large_cell": 0.94}, "below_conduction_band_in_HSE06_eV": 0.02}]}}, "states": [{"method": "HSE06", "charge": 0, "stable_for_fermi_levels_eV": [0.0, 0.26], "net_spin_μB": 2, "structure": "One Se lies on a 3-fold site of S, with 2 Mo at 2.47 to 2.50 Å and 3 S at 2.95 to 3.17 Å. A 6-fold site of Mo is empty, 2.48 Å from the Se. Of the host's other atoms, these have drawn together: S–S from 3.11 to 2.04 Å. Its largest moments, in μB, are 0.63 on Mo, 0.58 on Se, 0.45 on Mo, 0.42 on S, -0.34 on Mo and -0.14 on Mo. With opposed moments it may be a broken-symmetry stand-in, in which case the true spin state and the gaps to other spins may differ.", "energy_eV": {"HSE06": 397.988}, "of_which_Kumagai_Oba_correction_eV": 0, "nearest_atoms": ["Se 0.01 0.94 -0.81", "S 1.27 -1.65 -0.20", "S 1.28 -1.66 1.84", "S 0.02 0.94 2.18", "Mo -1.60 1.90 0.80", "S -1.71 -1.94 2.34", "Mo 1.65 1.92 0.81", "S -1.72 -1.94 -0.74", "S -3.16 0.87 -0.71", "S 3.21 0.95 -0.73", "S -1.60 3.70 -0.74", "S 1.60 3.71 -0.74", "Mo -3.21 -1.00 0.81", "Mo -1.68 -3.71 0.81", "Mo 1.60 -3.80 0.81", "Mo 3.28 -0.86 0.82"], "next_state_found": {"method": "HSE06", "higher_by_eV": {"HSE06": 0.14}, "net_spin_μB": 0, "structure": "One S lies between the sites, with 1 S at 2.02 Å and 2 Mo at 2.41 Å. One Se lies on a 3-fold site of S, with 2 Mo at 2.45 to 2.50 Å and 1 S at 3.13 Å. A 6-fold site of Mo is empty, 1.09 Å from the S and 2.50 Å from the Se. A 3-fold site of S is empty, 1.50 Å from the S and 4.52 Å from the Se. The two empty sites are 2.40 Å apart. Those two atoms are 3.20 Å apart."}}, {"method": "HSE06", "charge": -1, "stable_for_fermi_levels_eV": [0.26, 0.79], "net_spin_μB": 1, "structure": "One Se lies on a 3-fold site of S, with 2 Mo at 2.47 to 2.48 Å and 6 S at 3.01 to 3.17 Å. A 6-fold site of Mo is empty, 2.53 Å from the Se. Of the host's other atoms, these have drawn together: S–S from 3.11 to 2.03 Å. Its largest moments, in μB, are 0.57 on Mo, 0.51 on Mo, -0.19 on Mo, -0.18 on Mo and 0.14 on Se.", "energy_eV": {"HSE06": 398.244}, "of_which_Kumagai_Oba_correction_eV": 0.276, "nearest_atoms": ["Se 0.02 0.96 -0.83", "S 1.19 -1.65 1.77", "S 1.28 -1.71 -0.26", "Mo 1.61 1.89 0.82", "S 0.01 1.01 2.33", "Mo -1.57 1.85 0.85", "S -1.70 -1.97 -0.69", "S -1.72 -1.97 2.38", "S -1.61 3.66 -0.70", "S 3.18 0.92 -0.71", "S -3.14 0.84 -0.67", "S 1.59 3.70 -0.71", "Mo -3.21 -1.03 0.85", "Mo -1.69 -3.75 0.83", "Mo 3.26 -0.90 0.82", "Mo 1.59 -3.82 0.82"], "next_state_found": {"method": "HSE06", "higher_by_eV": {"HSE06": 0.03}, "net_spin_μB": 1, "structure": "One Se lies 0.54 Å from a 3-fold site of S, with 1 S at 2.19 Å and 2 Mo at 2.51 Å. A 6-fold site of Mo is empty, 1.86 Å from the Se. Its largest moments, in μB, are 0.58 on Mo, 0.58 on Mo, -0.25 on Mo and -0.22 on Mo."}}, {"method": "HSE06", "charge": -2, "stable_for_fermi_levels_eV": [0.79, 1.42], "net_spin_μB": 0, "structure": "One Se lies on a 3-fold site of S, with 2 Mo at 2.45 to 2.50 Å and 5 S at 2.99 to 3.15 Å. A 6-fold site of Mo is empty, 2.57 Å from the Se. Of the host's other atoms, these have drawn together: S–S from 3.11 to 2.03 Å. Its largest moments, in μB, are 0.32 on Mo, -0.25 on Mo, -0.18 on Mo, -0.16 on Mo, 0.14 on Mo and 0.14 on Mo.", "energy_eV": {"HSE06": 399.032}, "of_which_Kumagai_Oba_correction_eV": 0.808, "nearest_atoms": ["Se 0.02 0.98 -0.84", "S 1.19 -1.67 1.84", "S 1.21 -1.69 -0.19", "S 0.02 0.99 2.31", "Mo -1.54 1.85 0.84", "S -1.72 -1.99 -0.68", "Mo 1.65 1.87 0.83", "S -1.72 -1.99 2.37", "S 1.60 3.68 -0.70", "S -1.61 3.66 -0.69", "S -3.12 0.80 -0.66", "S 3.19 0.91 -0.71", "Mo -3.22 -1.09 0.85", "Mo 3.22 -0.89 0.84", "Mo 1.53 -3.82 0.84", "Mo -1.67 -3.80 0.84"], "next_state_found": {"method": "HSE06", "higher_by_eV": {"HSE06": 0.07}, "net_spin_μB": 0, "structure": "One Se lies 0.59 Å from a 3-fold site of S, with 1 S at 2.18 Å and 2 Mo at 2.51 Å. A 6-fold site of Mo is empty, 1.81 Å from the Se."}}, {"method": "HSE06", "charge": -3, "stable_for_fermi_levels_eV": [1.42, 1.44], "net_spin_μB": 1, "structure": "One Se lies on a 3-fold site of S, with 2 Mo at 2.48 Å and 3 S at 3.13 to 3.16 Å. A 6-fold site of Mo is empty, 2.42 Å from the Se. Its largest moments, in μB, are 0.40 on Mo, 0.38 on Mo, 0.20 on Se, -0.20 on Mo, -0.19 on Mo and 0.17 on Mo.", "energy_eV": {"HSE06": 400.454}, "of_which_Kumagai_Oba_correction_eV": 1.66, "nearest_atoms": ["Se 0.77 -0.44 -0.82", "S 0.85 -0.49 2.31", "S -2.46 -0.52 -0.70", "S -0.76 2.41 -0.70", "Mo 2.41 0.43 0.83", "S -2.47 -0.53 2.35", "Mo 0.84 -2.30 0.83", "S -0.77 2.41 2.35", "S -0.78 -3.17 -0.70", "S 2.38 2.28 -0.69", "Mo -3.97 0.33 0.81", "S 3.98 -0.48 -0.71", "Mo -2.27 3.28 0.81", "Mo -2.42 -2.33 0.83", "S 2.40 -3.23 -0.72", "Mo 0.82 3.27 0.83"], "next_state_found": {"method": "HSE06", "higher_by_eV": {"HSE06": 0.03}, "net_spin_μB": 1, "structure": "One Se lies on a 3-fold site of S, with 2 Mo at 2.48 to 2.51 Å and 6 S at 2.99 to 3.17 Å. A 6-fold site of Mo is empty, 2.55 Å from the Se. Of the host's other atoms, these have drawn together: S–S from 3.11 to 2.03 Å. Its largest moments, in μB, are 0.33 on Mo, 0.33 on Mo, 0.21 on Mo, 0.17 on Mo, -0.15 on Mo and -0.12 on Mo."}}, {"method": "HSE06", "charge": -4, "stable_for_fermi_levels_eV": null, "net_spin_μB": 0, "structure": "One Se lies on a 3-fold site of S, with 2 Mo at 2.48 Å and 5 S at 3.12 to 3.15 Å. A 6-fold site of Mo is empty, 2.59 Å from the Se.", "energy_eV": {"HSE06": 402.288}, "of_which_Kumagai_Oba_correction_eV": 2.7}, {"method": "HSE06", "charge": -5, "stable_for_fermi_levels_eV": null, "net_spin_μB": 1, "structure": "One Se lies on a 3-fold site of S, with 2 Mo at 2.50 Å and 5 S at 3.13 to 3.19 Å. A 6-fold site of Mo is empty, 2.52 Å from the Se. Its largest moments, in μB, are 0.23 on Mo, 0.20 on Mo, 0.19 on Mo and 0.15 on Mo.", "energy_eV": {"HSE06": 404.566}, "of_which_Kumagai_Oba_correction_eV": 3.892}], "search": {"charges_tried": [-6, -5, -4, -3, -2, -1, 0, 1, 2], "r2SCAN_relaxations_in_the_small_cell": 380, "r2SCAN_relaxations_in_the_main_cell": 54, "HSE06_relaxations": 29}, "host_crystal": {"lattice": "measured (Physical Review B 65, 0921051, 2002), with the atoms relaxed in r²SCAN", "primitive_cell_Å": ["3.1690 0.0000 0.0000", "-1.5845 2.7444 0.0000", "0.0000 0.0000 12.3240"], "atoms_Å": ["Mo 0.0000 1.8296 3.0810", "Mo 1.5845 0.9148 9.2430", "S 0.0000 1.8296 7.6898", "S 1.5845 0.9148 4.6342", "S 1.5845 0.9148 1.5278", "S 0.0000 1.8296 10.7962"], "static_permittivity_in_r2SCAN_xx_yy_zz": [14.9, 14.9, 6.0], "supercells": {"small": {"atoms": 72, "nearest_image_Å": 11}, "main": {"atoms": 120, "nearest_image_Å": 12.7, "matrix": [[4, 0, 0], [0, -1, -1], [3, 5, 0]], "k_point": [0.23, 0.27, 0.25]}, "large": {"atoms": 240, "nearest_image_Å": 17.6}}}, "notes_on_the_results": {"notes_with_values_in_HSE06_unless_they_name_another_method": ["Se_S–v_Mo(-3) fits a point charge poorly, so its correction may be off by 0.2 eV, by a rough estimate.", "v_Mo(0) has another spin within 0.1 eV, so its spin is undecided.", "v_Mo(-2) has another spin within 0.1 eV, so its spin is undecided.", "v_Mo(-3) fits a point charge poorly, so its correction may be off by 0.2 eV, by a rough estimate."]}, "run_times": ["search of many r²SCAN relaxations, four at a time, in the small cell, 13 runs (71 to 72 atoms): 481 to 3,180 s each on 16 vCPUs (AMD EPYC).", "r²SCAN relaxation, in the main cell, 61 runs: 57 to 353 s each on 8 vCPUs (AMD EPYC, Intel Xeon).", "HSE06 band edges, in the primitive cell (6 atoms): 14 s on 32 vCPUs (AMD EPYC).", "r²SCAN band edges, in the primitive cell, 2 runs (6 atoms): 10 s each on 32 vCPUs (AMD EPYC).", "HSE06 relaxation, in the main cell, 30 runs: 6 to 281 s each on one H100.", "r²SCAN relaxation, in the large cell: 50 s on 32 vCPUs (AMD EPYC).", "r²SCAN relaxation, in the large cell, 4 runs: 7 to 11 s each on one H100."]}